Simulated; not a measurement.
{"formula": "SnSbF6", "space_group": "Fm-3m", "property": "plasma frequency and Fermi velocity", "method": {"name": "r²SCAN", "program": "The DFT code and BoltzTraP2 26.3.1", "known_error": "In our tests on 28 metals, its plasma frequencies missed the measured ones by 13% in the median and were mostly too high, most of all in the magnets Fe and FeSn, at 1.7 and 2.6 times the measured."}, "notes": ["BoltzTraP2 interpolated the bands from 56 irreducible k-points. The sums over the Fermi surface are at 300 K, without spin–orbit coupling. The plasma frequency is Drude's, unscreened. All electrons are taken to have one mean free path λ, which isn't calculated. Correlations that make electrons heavier are left out."], "caution": "The crystal's structure or ground state is in some doubt; see the notes after the results.", "values": {"plasma_frequency_eV": 2.84, "rms_fermi_velocity_1e5_m_per_s": 5.15, "resistivity_times_mean_free_path_1e-16_ohm_m2": 32.9}, "structure": {"cell": {"a": 8.662}, "sites": [["Sn", "4a", 0, 0, 0], ["Sb", "4b", 0.5, 0.5, 0.5], ["F", "24e", 0.2479, 0, 0]], "relaxed_in": "r²SCAN", "starting_structure": "a calculated one from the Open Quantum Materials Database"}, "ground_state": {"method": "r²SCAN", "program": "dft", "energy_above_hull_meV_per_atom": 205, "magnetic_order": "none"}, "notes_on_the_results": {"notes": ["On their own k-mesh, these sums have 0.24 states per eV and atom at the Fermi level.", "The remaining notes are on the crystal's structure and ground state.", "In our runs, under 1% of the halogen-rich crystals that began from a measured structure were metals without moments. So the real crystal may distort, split its valences or take moments, and have a gap, though HSE06 seldom opened one in such a metal's own structure."]}, "run_times": {"this_property": ["r²SCAN single point with band energies, 2 runs (8 atoms, 7×7×7 k-mesh): 10 s (bands at 22 k-points) and 13 s (bands at 56 k-points) on 4 vCPUs (Intel Xeon).", "r²SCAN single point with band energies (8 atoms, 7×7×7 k-mesh, bands at 320 k-points): 7 s on 16 vCPUs (AMD EPYC).", "BoltzTraP2, band interpolation and Boltzmann transport, 2 runs (8 atoms, 1 band): 3 s (22 irreducible k-points) and 3 s (56 irreducible k-points) on 4 vCPUs (AMD EPYC).", "Together these used 3.8 vCPU-minutes."]}}